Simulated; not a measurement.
{"formula": "Rb2O", "space_group": "Fm-3m", "property": "relaxed structure and ground state", "method": {"name": "revPBE", "program": "dft", "in_general": "The crystal is relaxed with density functional theory in a plane-wave PAW code, using revPBE, a GGA functional, with spin. DFT starts from a learned potential's guess (PET-MAD or PET-OMat) where that lies near the starting structure, and from the starting structure too where the guess goes far. A few collinear magnetic orders are tried wherever a moment survives, and the relaxation keeps the starting symmetry unless such an order lowers it. All this is at 0 K, for perfectly ordered crystals, without zero-point energy, spin–orbit coupling, a Hubbard U or long-range dispersion forces."}, "values": {"volume_Å3_per_atom": 28.78, "density_g_per_cm3": 3.6, "formation_energy_eV_per_atom": -0.768, "band_gap_eV": 1.32, "least_direct_gap_eV": 1.8, "magnetic_order": "none"}, "structure": {"cell": {"a": 7.016}, "sites": [["Rb", "8c", 0.25, 0.25, 0.25], ["O", "4a", 0, 0, 0]], "relaxed_in": "revPBE", "starting_structure": "a measured one from the Crystallography Open Database", "before_relaxation": {"space_group": "Fm-3m", "cell": {"a": 6.74}, "sites": [["Rb", "8c", 0.25, 0.25, 0.25], ["O", "4a", 0, 0, 0]]}}, "measured": ["Measured at an unlisted temperature: a = 6.740 Å (Wyckoff, Crystal Structures, volume 1, 1963; COD 9009067). The relaxed volume is 12.8% larger."], "notes_on_the_results": {"notes": ["Relaxed Rb₂O: space group Fm-3m, 3 atoms in the primitive cell, 28.78 Å³ per atom, 3.60 g/cm³", "Neighbours: Rb has 4 O at 3.04 Å [RbO₄ tetrahedron]. O has 8 Rb at 3.04 Å [ORb₈ cube]. The shortest Rb–Rb distance is 3.51 Å.", "Formation energy: −0.768 eV per atom, from bcc Rb (space group Im-3m) and O₂ molecules.", "Magnetism: no moments survive from a start with parallel spins.", "Band gap (revPBE): 1.32 eV, indirect, from X to Γ. The least direct gap is 1.80 eV, at Γ."]}, "run_times": {"this_calculation": ["revPBE single point, 2 runs (3 atoms): 3 s (5×5×5 k-mesh, spin-polarised) and 3 s (432 k-points) on 4 vCPUs (AMD EPYC).", "revPBE relaxation (3 atoms, 5×5×5 k-mesh, 5 steps): 3 s on 4 vCPUs (AMD EPYC).", "revPBE single point with band energies, 2 runs (3 atoms, 5×5×5 k-mesh): 3 s (bands at 11 k-points) and 4 s (bands at 47 k-points) on 4 vCPUs.", "Together these used 64 vCPU-seconds."]}}